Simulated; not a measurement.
{"formula": "Rb2HgBr3Cl", "space_group": "Immm", "property": "relaxed structure and formation energy", "method": {"name": "r²SCAN+rVV10", "program": "dft"}, "notes": ["A learned potential took the relaxation's first steps, and DFT finished it. No distortion of lower symmetry was looked for, except any that an order of spins or orbitals brings, so the crystal may be unstable against one.", "The values with spin–orbit coupling rest on a further run, with no atom moved. All the others leave it out.", "The hull is built from a list of measured and predicted phases of these elements, in the same method. Most of those were relaxed by a learned potential and then loosely by DFT, which in a few left the potential's cell as it was.", "A label such as Br1 counts that element's sites, in the structure's order.", "The formation energy is relative to bcc Rb, solid Hg, solid Br₂ and Cl₂ molecules.", "Our list of phases has no other structure of this formula, so none was compared.", "The gap of a halide in r²SCAN+rVV10 is typically 25 to 35% too narrow, by our tests."], "values": {"formation_energy_eV_per_atom": -1.449, "energy_above_hull_meV_per_atom": 30, "cohesive_energy_eV_per_atom": 2.61, "band_gap_eV": 1.43, "gap_is_direct": false, "least_direct_gap_eV": 2.37, "density_g_per_cm3": 4.37, "volume_Å3_per_atom": 35.14, "magnetic_order": "none", "formation_energy_with_spin_orbit_eV_per_atom": -1.444, "band_gap_with_spin_orbit_eV": 1.39, "least_direct_gap_with_spin_orbit_eV": 2.25, "dimensions_of_bonding": 3, "is_polar": false, "nearest_neighbours_Å": {"Hg–Cl": 2.67, "Hg–Br": 2.74, "Rb–Br": 3.38}, "neighbours": {"Rb": "7 Br (1 at 3.38, 2 at 3.50 and 4 at 3.86 Å) and 2 Cl at 3.55 Å", "Hg": "2 Cl at 2.67 Å and 4 Br (2 at 2.74 and 2 at 2.75 Å) [HgCl₂Br₄ octahedron]", "Br1": "2 Hg at 2.74 Å (180° apart) and 4 Rb at 3.50 Å", "Br2": "1 Hg at 2.75 Å and 5 Rb (1 at 3.38 and 4 at 3.86 Å)", "Cl": "2 Hg at 2.67 Å (180° apart) and 4 Rb at 3.55 Å"}, "lowest_mixture_of_other_formulas": [{"formula": "RbHgBr3", "space_group": "Pnma", "share_of_atoms": 0.476, "formation_energy_eV_per_atom": -1.157, "structure_is_by_analogy": true}, {"formula": "Rb4HgBr6", "space_group": "R-3c", "share_of_atoms": 0.262, "formation_energy_eV_per_atom": -1.616, "structure_is_by_analogy": true}, {"formula": "Rb4HgCl6", "space_group": "R-3c", "share_of_atoms": 0.262, "formation_energy_eV_per_atom": -1.927, "structure_is_by_analogy": true}], "energy_above_that_mixture_meV_per_atom": 30}, "structure": {"cell": {"a": 5.349, "b": 5.484, "c": 16.771}, "sites": [["Rb", "4i", 0, 0, 0.3655], ["Hg", "2a", 0, 0, 0], ["Br", "2d", 0.5, 0, 0.5], ["Br", "4i", 0, 0, 0.1642], ["Cl", "2b", 0, 0.5, 0.5]], "relaxed_in": "r²SCAN+rVV10", "before_relaxation": {"source": "a calculated one from the Alexandria database", "space_group": "Immm", "cell": {"a": 5.527, "b": 5.649, "c": 17.015}, "sites": [["Rb", "4i", 0, 0, 0.3665], ["Hg", "2a", 0, 0, 0], ["Br", "2d", 0.5, 0, 0.5], ["Br", "4i", 0, 0, 0.1625], ["Cl", "2b", 0, 0.5, 0.5]]}}, "notes_on_the_results": {"notes": ["Through its 4 Br and 2 Cl, Hg shares corners with 4 Hg (Hg–Cl/Br–Hg 180°). That count leaves out Rb.", "No moments survive from a start with parallel spins.", "The band gap is indirect, from the zone-boundary point k = (0.5, 0.5, 0) to Γ. The least direct gap lies at Γ. Here k is in the reciprocal axes of the conventional cell."], "on_the_method": {"known_error": "On compounds with a large volume per atom in our tests, it missed measured formation enthalpies by 0.06 eV per atom and volumes by 1.7% on average. Its competing phases and elements may have used any of our builds. Put on one zero, their energies agreed within 0.13 meV per atom in nine of ten, but about one magnetic run in fifty ended in another state."}}, "run_times": {"relaxation_and_ground_state": ["The learned potential PET-MAD, first guess at the structure, which DFT may not use (7 atoms): 12 s on 4 vCPUs (AMD EPYC).", "r²SCAN+rVV10 single point, 2 runs (7 atoms): 7 s (36 k-points, spin-polarised) and 8 s (24 k-points) on 4 vCPUs (Intel Xeon).", "r²SCAN+rVV10 relaxation (7 atoms, 36 k-points, 7 steps): 27 s on 4 vCPUs (Intel Xeon).", "r²SCAN+rVV10 relaxation (7 atoms, 147 k-points, 5 steps): 15 s on 16 vCPUs (Intel Xeon).", "r²SCAN+rVV10 single point with band energies, 3 runs (7 atoms, 36 k-points): from 8 s (bands at 24 k-points) to 13 s (bands at 63 k-points) on 4 vCPUs (Intel Xeon), summing to 32 s.", "r²SCAN+rVV10+SOC single point with band energies (7 atoms, 24 k-points, bands at 9 k-points): 7 s on 16 vCPUs (Intel Xeon).", "Together these used 12 vCPU-minutes."]}}